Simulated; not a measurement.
{"formula": "NdBi2O4I", "space_group": "P4/mmm", "property": "point defect", "of": {"defect": "interstitial H"}, "method": {"name": "r²SCAN supercell at one k-point, searched from several starting structures in PBEsol, corrected for its size, and set against HSE06's band edges", "program": "VASP 6.6.1, with our DFT code for the band edges and the permittivity, and pydefect 0.10.1 for the correction", "known_error": "Hydrogen's levels were 0.07 eV from measured ones on average in eight semiconductors; formation energies were 0.5 eV off for Schottky and Frenkel pairs, nearly all in halides, and a like calculation of neutral oxygen vacancies was 0.8 eV off."}, "notes": ["Charges from +1 to −1 were calculated, in a supercell of 64 atoms whose images lie 11.3 Å apart. There, at one mean-value k-point, away from Γ, VASP relaxed ten defect structures with PBEsol, and then, with r²SCAN, the best at each charge that the defect held. A relaxation stops, often at its first step in the second functional, once it is predicted to gain under 4 meV more in the first or 8 meV in the second, and that gain is counted. One that runs out of steps may have up to 50 meV left. The size correction (after Kumagai and Oba) uses a static permittivity of 17 to 37 by axis.", "The competing phases have Nd only as trivalent, so a real phase with another valence could raise the defect's least cost.", "Only its likeliest places were calculated, so a lower one may have been missed. Only the nearest neighbours are listed, so longer bonds may be left out.", "The remaining notes are on the crystal's structure and ground state.", "Nd is calculated as trivalent, with its 4f electrons held in the core, so their moment and levels are left out. Its PAW file is pslibrary's, regenerated with an added f projector that was set by agreement with VASP.", "The gap in r²SCAN is typically 20 to 30% too narrow, by our tests.", "With spin–orbit coupling a gap in r²SCAN is usually too narrow, so it needn't be nearer the real one than the gap without.", "The ground state's values with spin–orbit coupling are our DFT code's without it, plus the changes that VASP finds in r²SCAN, since our DFT code can't add it with our PAW files that hold 4f electrons in the core."], "caution": "The crystal's structure or ground state is in some doubt; see the notes after the results.", "structure": {"cell": {"a": 3.978, "c": 9.744}, "sites": [["Nd", "1a", 0, 0, 0], ["Bi", "2h", 0.5, 0.5, 0.2587], ["O", "4i", 0, 0.5, 0.1499], ["I", "1b", 0, 0, 0.5]], "relaxed_in": "r²SCAN", "starting_structure": "a measured one from the Crystallography Open Database"}, "values": {"host_band_gap_eV": 2.04, "stable_charges": [1, 0], "transition_levels": [{"charges": "+1/0", "above_valence_band_eV": 2.04, "below_conduction_band_eV": 0.0, "kind": "shallow donor"}], "formation_energy_with_fermi_level_at_valence_band_top_eV": {"+1": -0.76, "0": 1.28, "-1": 3.5}, "formation_energy_with_fermi_level_in_mid_gap_eV": 0.26, "growth_for_these_energies": {"favours_the_defect": "most", "chemical_potentials_from_elements_at_0_K_eV": {"H": -0.71}, "in_equilibrium_with": ["H₂ gas at 1000 K and 1 bar"]}}, "ground_state": {"method": "r²SCAN", "program": "our DFT code", "energy_above_hull_meV_per_atom": 0, "magnetic_order_without_4f_moments": "none"}, "notes_on_the_results": {"notes": ["Aligned by the mean electrostatic potential, HSE06's valence-band top lies 0.35 eV below r²SCAN's, and its conduction-band bottom 0.09 eV above r²SCAN's, whose gap is 1.60 eV with the supercell's settings. These values leave out spin–orbit coupling, which narrows the ground state's gap by 0.34 eV. The 4f electrons of Nd are held in the core, so any band edge, level or trapping that they would bring is left out. Unless it is said below, a deep level stays put while those edges move, so its depth changes by that edge's shift.", "The level (+1/0) is shallow: no deeper state of its electron was found by a search that began in PBEsol, and a hydrogen-like model with a calculated band mass of 0.24 free-electron masses binds it by under 0.01 eV. No negative state was found to be stable in the gap (though the crossing (+1/−1) lies only 0.09 eV inside the conduction band).", "At a charge of +1, it has 1 O at 0.99 Å.", "At a charge of −1 it or the atoms near it can rearrange, but the best such structure that was found misses being stable by 0.17 eV where it comes nearest: it has 2 Bi at 2.26 to 2.36 Å, 8 O at 2.54 to 2.57 Å and 4 Nd at 2.80 Å.", "H₂ is taken as no richer than at 1000 K and 1 bar, and all else is at 0 K. Steam and hydrogen's other gaseous compounds are counted only as solids at 0 K, so in a crystal that hydrogen reduces easily the true formation energy is higher. With the Fermi level less than 0.76 eV above the valence-band top its energy is below zero, so it would form until it had pushed the Fermi level back.", "The remaining notes are on the crystal's structure and ground state.", "The ground state's band edges weren't searched for again with spin–orbit coupling, so its gap with that may be too wide."]}, "run_times": {"this_property": ["Our DFT code, r²SCAN single point, 2 runs (8 atoms): 6 s (64 k-points) and 10 s (256 k-points) on 4 vCPUs (Intel Xeon).", "Our DFT code, HSE06 single point with band energies (8 atoms, 64 k-points, bands at 1 k-point): 30 s on 16 vCPUs (Intel Xeon).", "Our DFT code, r²SCAN single point with band energies (8 atoms, 150 k-points, bands at 4 k-points): 7 s on 4 vCPUs (Intel Xeon).", "Our DFT code, r²SCAN DFPT Γ-point phonons, permittivity and Born charges with their ground state (8 atoms, 100 k-points, 400-point k-mesh for the field's response in a reduced basis, 864-point k-mesh for the sum of the electric susceptibility): 2.0 min on 16 vCPUs (AMD EPYC).", "pydefect, finite-size charge corrections, 10 runs: 2 to 3 s each on 4 vCPUs (AMD EPYC), summing to 21 s.", "Its runs, timed or not, include those on the perfect crystal, and any on an element, but not those behind its hull of competing phases."]}}